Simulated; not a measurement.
{"formula": "CsKMo3O10", "space_group": "P-1", "property": "effective masses", "method": {"name": "r²SCAN without spin–orbit coupling or phonons, as the bare bands' conductivity masses, averaged over each edge's carriers at 300 K", "program": "The DFT code and BoltzTraP2 26.3.1"}, "notes": ["A carrier's mass is the harmonic mean over directions.", "The distance to the next band is the least at one k-point, among the states within 0.1 eV of the edge.", "A density-of-states mass gives the effective density of states at 300 K, and can lie under the conductivity mass where a band isn't parabolic.", "Values are capped at 50 mₑ. A heavier mass is only rough, and the interpolation's noise can make it far too light.", "Coordinates of k are in the reciprocal axes of the conventional cell.", "The remaining notes are on the crystal's structure and ground state.", "In a wide-gap oxide of Ti, V, Nb, Ta, Mo or W, the gap in r²SCAN is typically 0 to 15% below the measured edge of absorption, by our tests."], "caution": "Some of these results are doubtful; see the notes after them.", "structure": {"cell": {"a": 8.251, "b": 8.356, "c": 8.532, "alpha": 64.23, "beta": 86.19, "gamma": 74.15}, "sites": [["Cs", "2i", 0.1895, 0.2676, 0.4143], ["K", "2i", 0.3443, 0.526, 0.7756], ["Mo", "2i", 0.0509, 0.1988, 0.9623], ["Mo", "2i", 0.2723, 0.8342, 0.3072], ["Mo", "2i", 0.4656, 0.9317, 0.8574], ["O", "2i", 0.0857, 0.3769, 0.774], ["O", "2i", 0.0954, 0.8981, 0.1299], ["O", "2i", 0.0997, 0.6933, 0.9421], ["O", "2i", 0.1491, 0.8517, 0.4715], ["O", "2i", 0.2389, 0.1246, 0.1115], ["O", "2i", 0.2506, 0.0317, 0.814], ["O", "2i", 0.3442, 0.6, 0.372], ["O", "2i", 0.4536, 0.9065, 0.3594], ["O", "2i", 0.4805, 0.843, 0.0964], ["O", "2i", 0.491, 0.269, 0.1692]], "relaxed_in": "r²SCAN", "starting_structure": "a measured one from the Crystallography Open Database"}, "values": {"electron_mass_mₑ": 17, "electron_masses_by_direction_mₑ": {"at 12° from a": 9.2, "at 15° from c": 16, "at 3° from the normal to the ac plane": "over 50"}, "electron_density_of_states_mass_mₑ": 14, "effective_density_of_conduction_states_at_300_K_per_cm3": 1.4e+21, "conduction_bottom_at": "near k = (0.33, −0.27, 0)", "distance_to_the_next_conduction_band_eV": 0.0, "hole_mass_mₑ": 17, "hole_masses_by_direction_mₑ": {"at 4° from a": 7.2, "at 14° from b": 40, "at 5° from the normal to the ab plane": "over 50"}, "hole_density_of_states_mass_mₑ": 13, "effective_density_of_valence_states_at_300_K_per_cm3": 1.2e+21, "valence_top_at": "zone-boundary point k = (0, 0, 0.5)", "distance_to_the_next_valence_band_eV": 0.0}, "ground_state": {"method": "r²SCAN", "program": "dft", "energy_above_hull_meV_per_atom": 0, "magnetic_order": "none"}, "notes_on_the_results": {"notes": ["Electrons, whose edge lies at a point near k = (0.33, −0.27, 0): 9.24 mₑ at 12° from a, 16.0 at 15° from c and 120 at 3° from the normal to the ac plane, with a harmonic mean of 16.8. Their density-of-states mass, with all bands and valleys, is 14.4 mₑ. At the edge's own wavevector, the next band lies 0.10 eV higher. Among the states within 0.1 eV of the edge, that vertical distance falls to zero.", "Holes, whose edge lies at the zone-boundary point k = (0, 0, 0.5): 7.20 mₑ at 4° from a, 39.9 at 14° from b and 78 at 5° from the normal to the ab plane, with a harmonic mean of 17.0. Their density-of-states mass, with all bands and valleys, is 13.0 mₑ. At the edge's own wavevector, the next band lies 0.07 eV lower. Among the states within 0.1 eV of the edge, that vertical distance falls to zero.", "A check of the slopes at some points suggests that the interpolation makes the holes about 9% too heavy."], "on_the_method": {"known_error": "We have no test on bands as narrow as its electrons' and holes', whose masses depend strongly on the functional, and whose real carriers often hop as small polarons."}}, "run_times": {"this_property": ["r²SCAN single point with band energies, 6 runs (30 atoms, 3×3×3 k-mesh): from 8 s (bands at 2 k-points) to 54 s (bands at 320 k-points) on 16 vCPUs (AMD EPYC), summing to 3.0 min.", "BoltzTraP2, band interpolation and Boltzmann transport (30 atoms, 15 bands, 360 irreducible k-points): 6 s on 4 vCPUs (AMD EPYC).", "Together these used 49 vCPU-minutes."]}}